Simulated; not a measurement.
{"formula": "Sr2CoO4", "space_group": "Cmce", "property": "band gap", "method": {"name": "HSE06, without phonons or spin–orbit coupling", "program": "dft", "known_error": "In our tests on 44 magnetic insulators of 3d metals, HSE06 missed the measured gap, mostly an edge of absorption, by 0.7 eV on average, and was usually too wide."}, "notes": ["The least direct gap is taken within one spin.", "HSE06's band edges were sought on its k-mesh, at points where the ground state's bands lie at or near their edges, and where its own levels pointed to a narrower gap. So a place that symmetry doesn't fix is usually taken from those bands, and is only rough.", "Coordinates of k are in the reciprocal axes of the conventional cell.", "The remaining notes are on the crystal's structure and ground state.", "r²SCAN+U can choose the wrong magnetic order, or give one to a crystal that really has none."], "caution": "The crystal's structure or ground state is in some doubt; see the notes after the results.", "structure": {"cell": {"a": 12.538, "b": 5.415, "c": 5.415}, "sites": [["Sr", "8d", 0.3552, 0, 0], ["Co", "4a", 0, 0, 0], ["O", "8d", 0.1585, 0, 0], ["O", "8f", 0, 0.2301, 0.2301]], "relaxed_in": "r²SCAN+U (U = 2.3 eV on Co)", "starting_structure": "a calculated one from the Materials Project"}, "values": {"band_gap_eV": 1.75, "gap_type": "between opposite spins", "valence_top_at": "near k = (1, 0.33, 0)", "conduction_bottom_at": "Γ", "least_direct_gap_eV": 1.82, "least_direct_gap_at": "near k = (0.94, 0.37, 0)", "sizes_of_the_largest_moments_within_atomic_spheres_μB": {"Co": 2.41, "O": 0.21}}, "ground_state": {"method": "r²SCAN+U", "program": "dft", "energy_above_hull_meV_per_atom": 0, "band_gap_eV": 0.78, "magnetic_order": "ferromagnetic", "kind_of_order_is_decided_in_this_method": false}, "notes_on_the_results": {"notes": ["The valence top is in the majority spin, and the conduction bottom in the other.", "The remaining notes are on the crystal's structure and ground state.", "The crystal's relaxation began in space group C2/m with 28 atoms in the primitive cell, and ended within 0.03 Å of the higher symmetry of space group Cmce.", "The magnetic order is undecided, since the lowest states are too close to rank with confidence."]}, "run_times": {"this_property": ["HSE06 single point with band energies (14 atoms, 36 k-points, bands at 5 k-points, spin-polarised): 42 s on 16 vCPUs (Intel Xeon)."]}}